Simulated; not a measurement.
{"formula": "Li2CuO2", "space_group": "C2/m", "property": "surface energy and band edges", "of": {"face": "(1 0 0)", "termination": "Li, with O at 0.41 Å beneath it as cut"}, "method": {"name": "r²SCAN on a slab, with HSE06 for the band edges that are marked so", "program": "dft", "known_error": "Magnets with a gap are untested, and on ten faces of other crystals ionisation energies were on average 0.8 eV too low in r²SCAN and 0.4 eV off in HSE06, and up to 1.7 and 1.1 too low."}, "notes": ["The slab was started in the crystal's magnetic order, and no other was tried at the face.", "The band edges are the crystal's own, and leave out the face's states in the gap.", "The moments are sizes, for each element's outermost atoms, however deep those lie. Each is within a sphere whose radius is about 0.4 of its atom's shortest bond, so a change in that bond at the face changes the value by that alone.", "The cut breaks 27.0 Li–O (1.97 Å) bonds per nm², besides 13.5 Li–Cu (2.46 Å) contacts, for the two new faces together.", "The slab's atoms weren't shaken in DFT, so any distortion that orders the orbitals at the face may have been missed. In our tests with a U on six faces whose ions have a choice of orbitals, shaking lowered two surface energies, by 12 and 23%.", "The slab is bare and stoichiometric. A learned potential (PET-OMat) chose its cut and starting positions, from which r²SCAN relaxed it, with its middle held. A reconstruction may have been missed.", "The remaining notes are on the crystal's structure and ground state.", "A real form can lie above another if it is made at high pressure or temperature. DFT can also misrank two forms, as r²SCAN puts rutile above anatase, and hcp Co above bcc.", "r²SCAN binds monovalent Cu in oxides too weakly against divalent Cu and the metal, by about 0.1 eV for each Cu atom in our test against measurement. So it makes Cu₂O unstable against CuO and Cu, though the real one is stable.", "r²SCAN can choose the wrong magnetic order, or give one to a crystal that really has none."], "caution": "Some of these results are doubtful; see the notes after them.", "structure": {"cell": {"a": 6.322, "b": 2.822, "c": 5.256, "beta": 103.1}, "sites": [["Li", "4i", 0.3272, 0, 0.3573], ["Cu", "2a", 0, 0, 0], ["O", "4i", 0.3936, 0, 0.7441]], "relaxed_in": "r²SCAN", "starting_structure": "a calculated one from the Materials Project", "slab": {"atoms": 120, "thickness_A": 18.5, "surface_cell": {"a": 5.26, "b": 11.29, "gamma": 90.0}}}, "values": {"surface_energy_J_per_m2": 0.86, "ionisation_energy_eV": 4.36, "electron_affinity_eV": 2.94, "ionisation_energy_hse06_eV": 5.31, "electron_affinity_hse06_eV": 1.69, "gap_at_face_eV": 1.06, "filled_surface_states_above_valence_top_eV": 0.36, "tensile_surface_stress_averaged_over_directions_N_per_m": 1.2, "outer_atoms_move_out_from_slab_middle_A": {"Li": -0.3}, "moment_within_spheres_of_topmost_atoms_μB": {"Cu": 0.63}, "their_moment_within_spheres_in_the_crystal_μB": {"Cu": 0.63}}, "ground_state": {"method": "r²SCAN", "program": "dft", "energy_above_hull_meV_per_atom": 31, "magnetic_order": "antiferromagnetic"}, "notes_on_the_results": {"notes": ["Relaxing forms new Li–O bonds of 1.91 Å in place of severed ones.", "It moves Li atoms by up to 1.6 Å, so the values are of a face that has rearranged, and may no longer end as it was cut.", "The remaining notes are on the crystal's structure and ground state.", "The crystal lies 31 meV per atom above another structure of this formula, a measured one (COD 1006072) in space group Immm.", "A non-collinear magnetic order, of which none was calculated, is likely to be lower.", "Without a U, the gap in r²SCAN of a compound with moments on an open d shell can be several times too narrow."]}, "run_times": {"this_property": ["The learned potential PET-OMat, first guess at the structure, which DFT may not use (20 atoms): 11 s on 4 vCPUs (Intel Xeon).", "The learned potential PET-OMat, screening and relaxations of candidate slabs, 4 runs: from 60 s (at most 96 atoms, 1 face) to 6.1 min (at most 200 atoms, 8 faces) on 16 vCPUs, summing to 13 min.", "r²SCAN relaxation in a fixed cell, 6 runs (spin-polarised, cell with vacuum): from 27 s (60 atoms, 10 k-points, 3 steps) to 3.0 min (120 atoms, 8 k-points, 4 steps) on 16 vCPUs, summing to 6.4 min.", "r²SCAN single point, 12 runs (spin-polarised): from 8 s (20 atoms, 72 k-points) to 88 s (120 atoms, 8 k-points, cell with vacuum) on 16 vCPUs (AMD EPYC), summing to 6.4 min.", "r²SCAN single point with band energies, 4 runs (spin-polarised): from 11 s (20 atoms, 40 k-points, bands at 1 k-point) to 2.6 min (120 atoms, 8 k-points, bands at 22 k-points, cell with vacuum) on 16 vCPUs (AMD EPYC), summing to 6.4 min.", "HSE06 single point with band energies (20 atoms, 40 k-points, bands at 4 k-points, spin-polarised): 38 s on 16 vCPUs (AMD EPYC).", "HSE06 single point, 3 runs (spin-polarised, cell with vacuum): from 4.5 min to 4.6 min (both of those: 80 atoms, 6 k-points) on 16 vCPUs (AMD EPYC), summing to 14 min.", "Together these used 12 vCPU-hours.", "These runs were for 3 cuts of its faces together."]}}